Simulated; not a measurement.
{"step": "Al(CH3)(Cp)* → Al(CH3)* + (Cp)*", "abbreviations": {"Cp": "cyclopentadienyl, C5H5"}, "face": "Al₃Ta(110)", "about": "Part of a network of reactions for the thermal atomic layer deposition of Al3Ta on itself. The slab was cut from the crystal at rev-vdW-DF2's lattice (a = 3.846, c = 8.550 Å), and is 8.1 Å thick, with its lowest 57% of atoms held and Al outermost. In rev-vdW-DF2 it had the lowest surface energy of 23 endings of 9 low-index faces that aren't polar, each in its smallest cell, at chemical potentials midway between those of the film's equilibria with its two neighbouring solids. In rev-vdW-DF2's tests of this slab with Cl, CO and an adatom, a finer k-mesh than the energies' moved an energy of adsorption by up to 0.01 eV (0.7%), a wider cell (where the site was the same) by 0.01 eV (0.6%), and more held layers by 0.04 eV (2.3%), where the percentages are of those energies' mean size.", "method": "Plane-wave PAW DFT in our DFT code. rev-vdW-DF2 made the structures and vibrations, from starts that learned potentials proposed, and r²SCAN+rVV10, optB88-vdW and RPBE are single points on those structures. optB88-vdW is close kin to rev-vdW-DF2, so their agreement shows little, and RPBE has no dispersion, so it binds large fragments too weakly. A star marks what is adsorbed. Each fragment is alone in its cell on a clean face, where a film that grows is crowded and rough. Energies are electronic, with no zero-point energy unless they say so. The slab is Al66Ta18, with its lowest 48 atoms held, in a cell of 1.40 nm² by 25 Å, with a dipole correction. Its k-mesh is 2×2 shifted for structures and 3×3 for energies, which are extrapolated from a Gaussian smearing of 0.2 eV. Each energy had a search for lower electronic states. rev-vdW-DF2's also tested for a magnet, and the other methods have spin only where it found one. Wavenumbers are with the slab held still, so by the reduced mass the stretch of a bond to one of its atoms is too low, by up to about half where that atom is much the lighter. Reactants and products are each at their lowest found, and apart, from runs that aren't among those timed here. Atoms count as bonded within 1.22 times the sum of their covalent radii plus 0.1 Å, and hollows of different stacking aren't told apart.", "search": "The learned potential PET-MAD began 32 scans, and refined the lowest, which it also tried at 24 other places. Another learned potential climbed from 32 copies of the lowest tops. DFT tried 3 of the lowest paths, and a lower one may exist. Moves between sites and conformers are taken to be faster than the step. One calculator jumped between all these structures, which is the likely cause of any warning on its trajectory's energy.", "known_errors": ["Against 15 barriers of small molecules on Ru, Rh, Ir and NiAl, derived from measurements (three are those of functionals that match molecular beams, one of them RPBE), the mean absolute error was 0.41 eV (46% of the mean size) in rev-vdW-DF2, 0.50 (55%) in r²SCAN+rVV10, 0.35 (39%) in optB88-vdW and 0.16 (18%) in RPBE. On average rev-vdW-DF2 put the 7 from the gas 0.56 eV (77%) too low, the 5 splittings on the surface 0.29 eV (31%) too low and the 3 recombinations 0.28 eV (22%) too high. In rev-vdW-DF2, 29 differences between them of over 0.2 eV (0.87 on average) were 58% off, and 86% had the right sign. So rev-vdW-DF2 missed our pass mark (0.2 eV and 25%, with differences under 50% off and 85% right in sign). RPBE met it. Trends between faces are barely tested. No measured case had a halogen, a precursor or a large ligand, or was on Mo or a silicide.", "In all 26 whole reactions that were checked against tabulated enthalpies (of metal halides, carbonyls and RuO₄), all four methods put the way from the gaseous precursor to the film too far uphill, by a mean 1.6 to 1.9 eV a molecule (47% to 57% of the mean size). Their spread doesn't show this error, and how it's shared among the steps is unknown.", "A random 162 steps were searched again on PET-MAD alone, about three times as hard and from another seed. In rev-vdW-DF2 its top was over 0.1 eV lower (about 14% of a typical barrier) in 24, and that much higher in 11. Only 10 of the lower ones were converged saddles that lead to the products, and those were at most 0.5 eV lower.", "As a test of the program alone, VASP made r²SCAN+rVV10 single points on the same structures for 1099 steps of smaller fragments without spin. Its barriers differed from our DFT code's by a mean 0.004 eV (0.6% of their mean size), and by at most 0.03."], "outcome": "The top is a saddle that was converged on DFT's forces, with a negative curvature along its mode. DFT relaxations from its two sides gave the structures before and after it. Those could stop at 0.05 eV/Å, so either may be a shelf and no true minimum.", "top_above_the_reactants_eV": {"rev-vdW-DF2": 0.31, "r²SCAN+rVV10": 0.33, "optB88-vdW": 0.29, "RPBE": 0.2, "range": "0.13 eV, 46% of their mean size (0.04 eV without RPBE)"}, "reaction_energy_eV": {"rev-vdW-DF2": 0.13, "r²SCAN+rVV10": 0.21, "optB88-vdW": 0.11, "RPBE": -0.06, "range": "0.27 eV, 212% of their mean size (0.10 eV without RPBE)", "signs": "differ, but only by RPBE's"}, "rates": {"about": "By transition-state theory, at kT/h over the highest in free energy of the top and the two sides, with no tunnelling, diffusion or count of equivalent paths. Where two fragments meet, a constant is per site, and is to be multiplied by both coverages. The adsorbate's atoms vibrate harmonically on a rigid slab, with imaginary modes and those under 50 cm⁻¹ raised to that, which understates the entropy of what is loosely bound.", "°C": [200, 300, 400], "forward": {"rev-vdW-DF2_zero_point_change_to_the_top_eV": -0.01, "rev-vdW-DF2_prefactor_over_the_top_at_300_°C_per_s": "4.3e+12", "log10_rate_constant_per_s": {"rev-vdW-DF2": [9.4, 10.0, 10.4], "r²SCAN+rVV10": [9.2, 9.8, 10.2], "optB88-vdW": [9.6, 10.2, 10.5], "RPBE": [10.5, 10.9, 11.2], "range": [1.3, 1.1, 1.0], "range_without_RPBE": [0.4, 0.4, 0.3]}}, "backward": {"rev-vdW-DF2_zero_point_change_to_the_top_eV": 0.01, "rev-vdW-DF2_prefactor_over_the_top_at_300_°C_per_s": "2.8e+11", "log10_rate_constant_per_s": {"rev-vdW-DF2": [9.4, 9.7, 10.0], "r²SCAN+rVV10": [10.0, 10.2, 10.4], "optB88-vdW": [9.4, 9.7, 10.0], "RPBE": [8.5, 9.0, 9.3], "range": [1.5, 1.2, 1.1], "range_without_RPBE": [0.6, 0.5, 0.4]}}}, "in_rev-vdW-DF2": {"apart": {"Al(CH3)(Cp)*": "Al to 3 Al and 1 Ta; C to 1 Al", "Al(CH3)*": "Al to 4 Al and 1 Ta", "(Cp)*": "C to 1 Al (×2)"}, "along_the_path": {"before": {"eV_against_the_top_on_the_structures_mesh": -0.3, "parting_Al1–C10_Å": 2.46, "bonded": "Al to 3 Al and 1 Ta; C to 1 Al"}, "top": {"eV_against_the_top_on_the_structures_mesh": 0.0, "parting_Al1–C10_Å": 3.05, "bonded": "Al to 5 Al; C to 1 Al"}, "after": {"eV_against_the_top_on_the_structures_mesh": -0.26, "parting_Al1–C10_Å": 5.16, "bonded": "Al to 4 Al and 1 Ta; C to 1 Al (×2)"}}, "at_the_top": {"bonds_to_the_slab_Å": {"Al1–Al(s)": [2.56, 2.72, 2.75, 2.91, 2.96], "C6–Al(s)": [2.21]}, "own_bonds_Å": {"Al1–C2": 1.99, "C6–C8": 1.44, "C8–C10": 1.41, "C10–C12": 1.43, "C6–C14": 1.44, "C12–C14": 1.39}, "bader_charge_e": -0.62, "bader_charges_e": {"Al1": 0.77, "C2": -0.69, "C6": -0.41, "C8": -0.18, "C10": -0.17, "C12": -0.08, "C14": -0.05}, "work_function_eV": {"clean": 4.01, "with_it": 3.98}, "largest_move_of_a_slab_atom_Å": 0.28, "wavenumbers_cm-1": "51 64 70 74 112 121 131 160 173 185 215 236 571 586 590 648 662 729 732 758 811 821 843 871 981 1002 1046 1055 1107 1157 1238 1326 1357 1395 1400 1402 1444 2931 3015 3023 3086 3105 3115 3123 3141", "structure_Å": "Al1 0.00 0.00 1.22; C2 -0.82 0.36 3.00; H3 -0.73 -0.49 3.69; H4 -0.36 1.24 3.48; H5 -1.89 0.57 2.85; C6 3.72 -2.50 2.34; H7 4.63 -3.09 2.39; C8 2.40 -3.09 2.33; H9 2.19 -4.14 2.13; C10 1.50 -2.13 2.82; H11 0.45 -2.32 3.04; C12 2.23 -0.95 3.16; H13 1.82 -0.03 3.58; C14 3.58 -1.17 2.88; H15 4.39 -0.46 3.03; Al(s) -0.26 0.01 -1.33; Al(s) -1.56 -2.15 0.03; Al(s) 1.13 2.20 0.02; Al(s) 1.13 -2.23 0.16; Al(s) -1.58 2.18 -0.01; Al(s) 3.88 -2.15 0.17"}}, "doubts": ["Some of these results are doubtful; see the notes after them."], "notes_on_the_results": {"doubts": ["On a rigid slab the saddle has no imaginary mode, so its lowest one is left out of the rates."]}, "run_times": ["a search for a fragment's poses with the learned potential PET-MAD (99 atoms): 878 s on 16 vCPUs (Intel Xeon).", "a search for a step's saddles with the learned potential PET-MAD (99 atoms): 2,275 s on 16 vCPUs (Intel Xeon).", "rev-vdW-DF2 search for a saddle and its ends in our DFT code, with the learned potential PET-MAD choosing the steps, 2 runs (99 atoms): 639 to 911 s each on 16 vCPUs (AMD EPYC, Intel Xeon).", "rev-vdW-DF2 relaxation of a slab in our DFT code (84 atoms): 35 s on 16 vCPUs (AMD EPYC).", "rev-vdW-DF2 single point on a slab in our DFT code, with a search for lower electronic states, 3 runs (84 to 99 atoms): 18 to 360 s each on 16 vCPUs (AMD EPYC, Intel Xeon).", "r²SCAN+rVV10 single point on a slab in our DFT code, with a search for lower electronic states, 2 runs (84 to 99 atoms): 126 to 144 s each on 16 vCPUs (AMD EPYC).", "optB88-vdW single point on a slab in our DFT code, with a search for lower electronic states, 2 runs (84 to 99 atoms): 29 to 124 s each on 16 vCPUs (AMD EPYC, Intel Xeon).", "RPBE single point on a slab in our DFT code, with a search for lower electronic states, 2 runs (84 to 99 atoms): 28 to 50 s each on 16 vCPUs (AMD EPYC).", "searches for saddles and their ends with a learned potential, and not DFT (99 atoms): 36 s on one shared H100.", "rev-vdW-DF2 force constants of an adsorbate by finite differences in our DFT code, 3 runs (99 atoms): 995 to 1,605 s each on 16 vCPUs (AMD EPYC, Intel Xeon)."]}